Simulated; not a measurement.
{"film": "hydrogenated amorphous silicon carbonitride (SiCN:H) with 39% H", "gas": "Ne", "method": "Plane-wave PAW DFT in VASP 6.6.1, at Γ, in fixed periodic cells with one neutral molecule or atom of the gas. The learned potential PET-MAD-S 1.6, with D3, proposed the sites and paths, and chose the optimiser's steps. Any structure here was then relaxed on r²SCAN+rVV10's own forces, with a cutoff of 400 eV and VASP's standard PAW datasets for most non-metals. Those settings also gave the vibrations, and leave multiple bonds such as N₂'s about 1% too long. Energies are single points at those structures, with more accurate datasets and a cutoff of 600 eV, in r²SCAN+rVV10, rev-vdW-DF2, PBE0-D3(BJ) and r²SCAN. The last lacks long-range dispersion, and any of them may prefer another site or path than the first's. Spin is assumed to be absent. Energies have no zero-point or thermal term, unless they say so.", "cells": "The film is modelled by 5 periodic cells, with no surface, which were chosen from 12 for a low energy and a wide gap. Each was built from chosen groups, with no dangling bond, by Wooten, Winer and Weaire's bond switching on our own rough springs, at a chosen 1.9 g/cm³, so its chemistry is assumed, and a deposited film has more defects. The learned potential PET-MAD-S 1.6 then relaxed each, with or without a brief anneal, and kept whichever of 50 or more local disturbances lowered it, and r²SCAN+rVV10 relaxed it to zero stress. This case tried 5 of them, with their atoms relaxed again in VASP.", "check_against_measurements": "This case has no verdict of its own. r²SCAN+rVV10's medians, with zero-point energy, were compared with measurements by marks that were set beforehand. Plain, melt-quenched amorphous SiO₂ passes, against silica glass. For He, Ne, H₂, O₂, Ar and N₂ the barriers to diffusion are off by 0.11 eV (14%) on average, and the permeabilities, at 200 to 1,000 °C, by a factor of 5. With Kr too, the permeabilities' activation energies are off by 0.16 eV (19%). Ar's barriers are too high, and O₂'s and N₂'s too low. SiO₂ of ordinary density that was built by bond switching is too open: its permeabilities are about 30 times too high, and their activation energies just miss their mark of 25%. A looser set of four barriers to diffusion, whose real films may differ from these cells, is off by 44%, and misses its mark of 35%. He's in amorphous ZrSiO₄ is within 1%, and water's is too low by under 10% in SiO₂ and by about a quarter in porous SiCOH, but H₂'s in hydrogenated carbon is six times too high. Against membranes that probably have pores or defects, with no mark, the activation energies of He and H₂ in SiC:H are six to eight times too high, and in the most methylated SiCOH, He's is about 20% too high and CO₂'s a third of the measured one. So a deposited film may pass a gas far more easily than these cells do.", "known_errors": "These are of the barrier to permeation in r²SCAN+rVV10, with percentages of the values' mean size. A case's cells scatter by 0.42 eV (37%) on average, as a standard deviation, so a median of five is itself rough. In cells of 22 films, nearly all of light elements, eight k-points or single points in a second code (our DFT code) each moved it by under 0.01 eV (under 1%) on average. Relaxing at the final settings moved it by 0.02 eV (1%), mostly through one cell that fell by a fifth. In the learned potential, eight copies of the cell with one molecule lowered it by 0.04 eV (3%) on average, and by up to 0.12 eV, in the 20 that converged. A harder search from another seed gave the same value, to 0.03 eV, in 24 of 28 cells, a lower one in two, a higher one in one, and no path in one. ", "film_alone": {"atoms_in_a_cell": {"Si": 36, "N": 22, "C": 28, "H": 54}, "density_g_per_cm3": 1.9, "median_gap_at_Γ_eV": {"r²SCAN+rVV10": 3.89, "rev-vdW-DF2": 3.31, "PBE0-D3(BJ)": 5.46, "r²SCAN": 3.99}}, "definitions": "A cell's path is the lowest that was found on which the gas can go on without end, in any one direction, through the periodic film. A window is a narrow place between two voids, and a top is a maximum of the energy along a path. The barrier to permeation is the highest top's energy minus the free gas's, and is negative where the whole path lies below that. The barrier to diffusion is that top's energy minus the cell's lowest site's, for a gas that has come to equilibrium among the sites. The gas has to stay whole, with no new covalent bond, though it may bind to a metal's ion, and H₂O, NH₃, HF and H₂ to any cation. Nothing here includes pinholes, cracks, grain boundaries, pores wider than a cell or transport after a reaction, any of which can carry far more in a real film. The potential searched the windows, dropping any hop in which the gas reacts, and it alone shows that a path joins up. DFT converged those of its tops that could be the highest, and their rivals, and then relaxed to both sides of the highest. A ring is a loop of the film's bonds at that top. The gas is followed in straight lines from the top to the minima on both sides, and may cross the smallest ring well before or after the top, which counts only if that ring is still whole. A larger ring is also named if one was found around the gas at the top. A top's lowest vibration is taken for the one along the path, and is left out. The gas's vibrations are harmonic, with the film held. One whose force constant is negative or under 0.05 eV/Å² is listed as soft, and is raised to that wherever it's used. The film's strain energy is that of its atoms as they stand, with the gas taken away, minus the relaxed film's. Two of the film's atoms count as bonded up to 0.33 Å beyond their covalent radii's sum, but not a metal to a metal, Si or Ge, nor two cations that only share an edge. A bond is listed as broken or made only if their distance also changes by more than 0.5 Å.", "cells_with_a_value": 5, "median_barrier_to_permeation_eV": {"r²SCAN+rVV10": 0.11, "rev-vdW-DF2": 0.21, "PBE0-D3(BJ)": 0.16, "r²SCAN": 0.2}, "methods_with_dispersion_agree_on_that": {"on_the_sign": true, "spread_eV": 0.1, "as_a_percent_of_r²SCAN+rVV10's": 91}, "median_barrier_to_diffusion_eV": {"r²SCAN+rVV10": 0.24, "rev-vdW-DF2": 0.28, "PBE0-D3(BJ)": 0.23, "r²SCAN": 0.24}, "r²SCAN+rVV10's_medians_with_the_gas's_zero-point_energy_eV": {"permeation": 0.13, "diffusion": 0.24}, "rough_permeability": {"about": "By transition-state theory at each cell's highest top alone: (kT/h) × (q_top/q_gas) × exp(−E/kT) × L²/(3V) ÷ RT. E is the barrier to permeation with no zero-point energy, L the path's repeat and V the cell's volume. q_top is the partition function of the gas's vibrations there, less the lowest, and q_gas the free ideal gas's in a unit volume, both from the bottoms of their wells. Every method takes r²SCAN+rVV10's vibrations. For a dilute gas, the flux through a film is this times the difference in pressure, divided by the thickness. It leaves out other paths and tops, tunnelling, the film's own motion and any change in the film on heating. It's therefore uncertain by a power of ten at best, and by many where the barrier is high, the film is cold or the cells differ.", "median_log10_of_mol_per_m_s_Pa": {"25 °C": {"r²SCAN+rVV10": -15.6, "rev-vdW-DF2": -17.3, "PBE0-D3(BJ)": -16.5, "r²SCAN": -17.2}, "200 °C": {"r²SCAN+rVV10": -14.8, "rev-vdW-DF2": -15.9, "PBE0-D3(BJ)": -15.4, "r²SCAN": -15.8}, "400 °C": {"r²SCAN+rVV10": -14.4, "rev-vdW-DF2": -15.2, "PBE0-D3(BJ)": -14.8, "r²SCAN": -15.1}}, "r²SCAN+rVV10's_in_each_cell": {"25 °C": [-13.7, -16.4, -15.6, -15.0, -25.4], "200 °C": [-13.5, -15.3, -14.8, -14.4, -21.1], "400 °C": [-13.4, -14.8, -14.4, -14.1, -18.9]}}, "by_cell": {"cell 1": {"search": "The potential tried 71 windows and relaxed 15 hops among 27 sites, in 4,894 force calls. The path repeats after 11.6 Å. DFT was run at 2 of its 4 tops, and at 0 of rival paths.", "highest_top": {"energy_above_the_free_gas_eV": {"r²SCAN+rVV10": 0.0, "rev-vdW-DF2": 0.08, "PBE0-D3(BJ)": 0.06, "r²SCAN": 0.08}, "r²SCAN+rVV10": {"it_is": "a converged saddle", "zero-point_energy_above_the_free_gas's_eV": 0.01, "gas's_wavenumbers_per_cm": [100, 140], "nearest_contacts_Å": "Ne···H 2.28, Ne···H 2.35, Ne···H 2.53, Ne···H 2.60, Ne···H 2.65, Ne···H 2.86", "gas's_Bader_charge": -0.03, "from_its_centre_to_the_untouched_film's_nearest_atom_Å": 2.17, "film's_largest_move_Å": "H 0.19", "film's_strain_energy_eV": 0.02, "film's_bonds_changed": "none", "film's_atoms_within_4_Å_of_that_centre": "H 1.38 -1.81 0.19; H -1.97 1.14 0.56; H -1.72 -0.61 -1.75; H 2.27 1.27 -0.16; H 1.06 2.37 0.52; H -0.47 1.63 -2.30; H 2.02 1.33 1.59; C 2.05 1.94 0.68; H 0.43 -2.47 1.54; C -2.65 1.45 -0.24; C 1.39 -2.54 1.01; Si -3.05 -0.04 -1.37; H -1.88 -2.95 -0.44; H 2.19 -2.24 1.70; N -1.05 2.43 -2.56; Si -1.99 3.01 -1.17; H 3.44 -1.66 -0.74; H 0.01 -3.75 -1.14; H 2.31 2.41 -2.12"}}, "barrier_to_diffusion_eV": {"r²SCAN+rVV10": 0.12, "rev-vdW-DF2": 0.18, "PBE0-D3(BJ)": 0.14, "r²SCAN": 0.13}, "the_step_across_that_top_in_r²SCAN+rVV10": {"gas's_move_Å": 6.2, "film's_largest_move_Å": 0.0, "smallest_ring_found_that_the_gas_passes_through": "Si₁₂C₆N₆", "top_above_the_minima_on_its_two_sides,_at_the_relaxations'_settings_eV": [0.11, 0.12]}}, "cell 2": {"search": "The potential tried 71 windows and relaxed 13 hops among 21 sites, in 6,982 force calls. The path repeats after 11.3 Å. DFT was run at 1 of its 5 tops, and at 0 of rival paths.", "highest_top": {"energy_above_the_free_gas_eV": {"r²SCAN+rVV10": 0.15, "rev-vdW-DF2": 0.26, "PBE0-D3(BJ)": 0.22, "r²SCAN": 0.23}, "r²SCAN+rVV10": {"it_is": "a converged saddle", "zero-point_energy_above_the_free_gas's_eV": 0.02, "gas's_wavenumbers_per_cm": [130, 200], "nearest_contacts_Å": "Ne···H 2.12, Ne···H 2.30, Ne···H 2.31, Ne···H 2.33, Ne···H 2.54, Ne···H 2.58", "gas's_Bader_charge": -0.03, "from_its_centre_to_the_untouched_film's_nearest_atom_Å": 2.0, "film's_largest_move_Å": "H 0.48", "film's_strain_energy_eV": 0.07, "film's_bonds_changed": "none", "film's_atoms_within_4_Å_of_that_centre": "H 0.38 -1.22 1.69; H 0.55 1.95 -1.10; H -1.72 -1.52 0.26; H 0.17 0.63 -2.24; H 0.02 1.97 1.60; H -0.50 -2.48 -0.54; H 1.35 0.90 2.04; C 0.34 1.71 -2.14; C -1.58 -2.37 -0.43; C 1.08 1.94 1.89; H 1.65 2.32 1.04; C -0.02 -1.63 2.62; H -1.07 -1.35 2.70; H -1.37 -1.20 -2.91; H 1.23 1.94 -2.74; H 1.88 -3.11 0.13; Si -2.37 -1.88 -2.02; H 0.51 -1.16 3.45; H -2.34 1.93 -2.08; H 2.72 -1.07 2.28; H -3.39 -0.86 -1.66; H 0.27 3.95 0.09; Si -1.20 2.51 -2.83"}}, "barrier_to_diffusion_eV": {"r²SCAN+rVV10": 0.29, "rev-vdW-DF2": 0.35, "PBE0-D3(BJ)": 0.29, "r²SCAN": 0.28}, "the_step_across_that_top_in_r²SCAN+rVV10": {"gas's_move_Å": 5.5, "film's_largest_move_Å": 0.0, "smallest_ring_found_that_the_gas_passes_through": "Si₁₃C₁₀N₃", "top_above_the_minima_on_its_two_sides,_at_the_relaxations'_settings_eV": [0.26, 0.29]}}, "cell 3": {"search": "The potential tried 71 windows and relaxed 12 hops among 17 sites, in 4,026 force calls. The path repeats after 11.1 Å. DFT was run at 1 of its 5 tops, and at 0 of rival paths.", "highest_top": {"energy_above_the_free_gas_eV": {"r²SCAN+rVV10": 0.11, "rev-vdW-DF2": 0.21, "PBE0-D3(BJ)": 0.16, "r²SCAN": 0.2}, "r²SCAN+rVV10": {"it_is": "a converged saddle", "zero-point_energy_above_the_free_gas's_eV": 0.02, "gas's_wavenumbers_per_cm": [120, 180], "nearest_contacts_Å": "Ne···H 2.19, Ne···H 2.22, Ne···H 2.38, Ne···H 2.41, Ne···H 2.62, Ne···C 2.81", "gas's_Bader_charge": -0.03, "from_its_centre_to_the_untouched_film's_nearest_atom_Å": 1.96, "film's_largest_move_Å": "H 0.46", "film's_strain_energy_eV": 0.05, "film's_bonds_changed": "none", "film's_atoms_within_4_Å_of_that_centre": "H -1.77 0.75 1.04; H -0.39 1.37 -1.70; H -0.63 -2.19 0.70; H 2.09 -0.16 1.19; H 2.54 -0.45 -0.48; C 2.62 -0.86 0.54; C 0.13 -2.46 1.44; H 0.07 -1.74 2.27; C -2.62 0.46 1.67; Si 1.82 -2.56 0.67; H -2.65 -0.63 1.74; H -2.21 -2.17 -1.26; Si -1.39 2.43 -1.94; H -3.04 0.78 -1.69; H -1.42 -0.19 -3.29; H -0.77 -2.88 -2.04; N -1.46 3.36 -0.37; H 2.40 1.99 -2.20; N 1.49 3.47 0.56; H 1.83 -2.93 -1.71; H 0.20 2.22 3.16; H -0.14 -3.44 1.85; N 1.74 -3.42 -0.83; C -1.87 -2.83 -2.07; H 0.50 3.59 -1.68; N -2.89 1.62 -2.25"}}, "barrier_to_diffusion_eV": {"r²SCAN+rVV10": 0.24, "rev-vdW-DF2": 0.28, "PBE0-D3(BJ)": 0.23, "r²SCAN": 0.24}, "the_step_across_that_top_in_r²SCAN+rVV10": {"gas's_move_Å": 5.3, "film's_largest_move_Å": 0.5, "smallest_ring_found_that_the_gas_passes_through": "Si₁₂C₁₀N₂", "top_above_the_minima_on_its_two_sides,_at_the_relaxations'_settings_eV": [0.15, 0.19]}}, "cell 4": {"search": "The potential tried 73 windows and relaxed 31 hops among 24 sites, in 8,816 force calls. The path repeats after 11.6 Å. DFT was run at 2 of its 5 tops, and at 1 of rival paths.", "highest_top": {"energy_above_the_free_gas_eV": {"r²SCAN+rVV10": 0.07, "rev-vdW-DF2": 0.19, "PBE0-D3(BJ)": 0.15, "r²SCAN": 0.16}, "r²SCAN+rVV10": {"it_is": "a converged saddle", "zero-point_energy_above_the_free_gas's_eV": 0.02, "gas's_wavenumbers_per_cm": [120, 190], "nearest_contacts_Å": "Ne···H 2.13, Ne···H 2.15, Ne···H 2.16, Ne···H 2.47, Ne···H 2.52, Ne···H 2.61", "gas's_Bader_charge": -0.03, "from_its_centre_to_the_untouched_film's_nearest_atom_Å": 2.0, "film's_largest_move_Å": "H 0.28", "film's_strain_energy_eV": 0.03, "film's_bonds_changed": "none", "film's_atoms_within_4_Å_of_that_centre": "H -1.80 0.33 -1.08; H -0.58 -0.92 1.86; H 2.16 -0.04 -0.03; H 1.59 0.03 1.90; H -1.93 -1.56 -0.41; H 1.22 1.97 -1.19; H 0.60 -2.62 -1.05; C -2.22 1.26 -1.45; N -1.34 -0.73 2.52; C 0.67 2.41 -2.03; C -2.90 -1.46 0.10; N -2.71 1.32 1.32; Si -2.80 -0.41 1.68; Si -1.09 2.73 -1.55; H 0.75 1.73 -2.88; C 2.06 -0.10 2.87; H 0.60 -3.02 1.78; Si 3.58 -0.41 -0.16; H -0.42 3.62 0.57; N 1.60 -2.80 1.89; C 1.07 -3.59 -0.82; Si -3.45 1.77 -0.18; H 1.48 0.52 3.56; N -1.14 3.75 -0.14"}}, "barrier_to_diffusion_eV": {"r²SCAN+rVV10": 0.19, "rev-vdW-DF2": 0.27, "PBE0-D3(BJ)": 0.22, "r²SCAN": 0.2}, "the_step_across_that_top_in_r²SCAN+rVV10": {"gas's_move_Å": 5.4, "film's_largest_move_Å": 0.2, "smallest_ring_found_that_the_gas_passes_through": "Si₁₃C₉N₄", "top_above_the_minima_on_its_two_sides,_at_the_relaxations'_settings_eV": [0.19, 0.18]}}, "cell 5": {"search": "The potential tried 73 windows and relaxed 15 hops among 26 sites, in 10,424 force calls. The path repeats after 11.5 Å. DFT was run at 1 of its 4 tops, and at 0 of rival paths.", "highest_top": {"energy_above_the_free_gas_eV": {"r²SCAN+rVV10": 0.66, "rev-vdW-DF2": 0.82, "PBE0-D3(BJ)": 0.72, "r²SCAN": 0.76}, "r²SCAN+rVV10": {"it_is": "a converged saddle", "zero-point_energy_above_the_free_gas's_eV": 0.03, "gas's_wavenumbers_per_cm": [140, 330], "nearest_contacts_Å": "Ne···H 2.01, Ne···H 2.01, Ne···H 2.04, Ne···H 2.19, Ne···H 2.37, Ne···C 2.48", "gas's_Bader_charge": -0.04, "from_its_centre_to_the_untouched_film's_nearest_atom_Å": 1.75, "film's_largest_move_Å": "H 0.26", "film's_strain_energy_eV": 0.21, "film's_bonds_changed": "none", "film's_atoms_within_4_Å_of_that_centre": "H 0.21 -1.77 0.93; H 0.49 -1.11 -1.60; H 0.40 1.46 1.37; H -1.02 0.54 1.86; H -0.76 -0.04 -2.24; C 0.23 -0.46 -2.43; C -0.54 1.52 1.91; H -0.56 2.12 -1.38; H 0.97 0.35 -2.46; H -2.15 -1.78 -0.99; C 0.13 -2.85 1.05; C -1.20 2.86 -0.88; Si -1.52 2.79 0.94; N -1.72 -2.58 -1.42; H -0.58 -2.99 1.88; Si -0.62 -3.61 -0.50; H 2.71 -2.59 -0.58; H -2.70 0.42 2.65; H 2.11 3.13 0.61; H 2.49 -2.03 2.14; H -2.57 0.89 -2.76; H -3.60 1.39 0.78; H -3.68 0.33 -1.50"}}, "barrier_to_diffusion_eV": {"r²SCAN+rVV10": 0.79, "rev-vdW-DF2": 0.93, "PBE0-D3(BJ)": 0.81, "r²SCAN": 0.81}, "the_step_across_that_top_in_r²SCAN+rVV10": {"gas's_move_Å": 6.4, "film's_largest_move_Å": 0.1, "smallest_ring_found_that_the_gas_passes_through": "Si₁₂C₅N₇", "top_above_the_minima_on_its_two_sides,_at_the_relaxations'_settings_eV": [0.78, 0.8]}}}, "run_times": ["r²SCAN+rVV10 relaxation and vibrations of the free gas, in VASP (1 atoms): 50 s on 16 vCPUs (AMD EPYC).", "single points in r²SCAN+rVV10, then rev-vdW-DF2, then r²SCAN, then PBE0-D3(BJ), in VASP, 16 runs (1 to 141 atoms): 209 to 1,356 s each on 16 vCPUs (AMD EPYC, Intel Xeon).", "r²SCAN+rVV10 relaxation of the film alone, in VASP, 6 runs (140 atoms): 214 to 318 s each on 16 vCPUs (AMD EPYC, Intel Xeon).", "the search for sites and paths with the learned potential PET-MAD-S 1.6, 5 runs (141 atoms): 828 to 2,454 s each on 16 vCPUs (AMD EPYC).", "r²SCAN+rVV10 relaxation of the gas at a site, in VASP, 20 runs (141 atoms): 110 to 421 s each on 16 vCPUs (AMD EPYC, Intel Xeon).", "r²SCAN+rVV10 search for the saddle at a top, in VASP, 8 runs (141 atoms): 353 to 592 s each on 16 vCPUs (AMD EPYC, Intel Xeon).", "r²SCAN+rVV10 relaxations from both sides of the highest top, in VASP, 5 runs (141 atoms): 923 to 1,994 s each on 16 vCPUs (AMD EPYC, Intel Xeon).", "single points in r²SCAN+rVV10, in VASP, 10 runs (140 atoms): 226 to 338 s each on 16 vCPUs (AMD EPYC).", "r²SCAN+rVV10 vibrations of the gas in the held film, in VASP, 10 runs (141 atoms): 328 to 772 s each on 16 vCPUs (AMD EPYC, Intel Xeon)."]}